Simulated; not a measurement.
{"reaction": "Hf(OtBu)4 + H2O → Hf(OH)(OtBu)3 + tBuOH", "what": "Exchange of OtBu in tetrakis(tert-butoxo)hafnium with H2O, in the gas", "ligands": {"OtBu": "tert-butoxo", "OH": "hydroxo"}, "about": "Each species is calculated as one uncharged molecule in vacuum, in its lowest form found, whatever its form in a real solid, liquid or vapour. Molecules are chosen to fill series, and some have never been made.", "series": ["Exchange of OtBu in M(OtBu)4 with H2O, in the gas", "Exchange of X in HfX4 with H2O, in the gas", "Exchange of OtBu in Hf(OtBu)4 with a co-reactant, in the gas"], "method": {"program": "The DFT code, in Gaussian basis sets, with all electrons and scalar relativity (X2C).", "structures": "Shapes, conformers and spins were searched with the learned potential OrbMol-v2. The lowest few of each spin were then relaxed in PBE0-D3(BJ), which also gave the harmonic vibrations. That used x2c-TZVPPall on C and H, and the energies' basis on other atoms.", "energies": "Single points on those structures, each with a search for lower electronic states, in x2c-TZVPPall (quadruple zeta from K on) with added diffuse functions, and with no counterpoise correction. Open shells are unrestricted, and so is a singlet where that lowers it. Each species has the spin that is lowest in ωB97M-V, which is the main method. ωB97M(2) is a double hybrid.", "thermal_terms": "An ideal gas at 1 bar, of rigid rotors with PBE0-D3(BJ)'s unscaled harmonic vibrations. The entropy of modes under about 100 cm⁻¹ is damped by Grimme's formula. Only one conformer counts, so entropies and free energies of floppy molecules are rough. All the methods share these terms, and the spin–orbit shift.", "charges_and_bond_orders": "Intrinsic charges and spin populations come from the DFT code's own form of intrinsic atomic orbitals, and bond orders are Wiberg–Mayer indices in similar orbitals.", "spin_orbit_coupling": "Its shift is that of self-consistent two-component PBE0, in a triple-zeta basis with spin–orbit core potentials on heavy atoms. A light degenerate radical has its first-order lowering instead, and a free F, Cl or Br atom has its hydride's shift plus that lowering (an atom's from the DFT code's built-in PBE atom)."}, "check_against_measurements": "This reaction counts as unchecked, as the check had too few cases like it. On 30 measured exchange enthalpies (nearly all the mean, per ligand, of replacing all of a centre's halides, methyls or hydrides with HF or water), ωB97M-V is off by a mean of 5 kJ/mol (11%), and passes the marks that were set beforehand.", "check_of_the_search": "Of 139 random reactions that were searched again, with 2.5 times the effort and other random starts, 0 of 263 species and 2 of 32 saddles came out over 4 kJ/mol lower. The largest fall in a barrier was 41 kJ/mol (13%). The reaction enthalpies moved by a mean of 0.1 kJ/mol (0.04%). That leaves out 1 whose repeat hadn't ended.", "products_less_reactants": {"enthalpy_at_298_K_kJ_per_mol": {"ωB97M-V": 14.0, "PBE0-D3(BJ)": 15.4, "r²SCAN-D4": 13.3, "ωB97M(2)": 18.3}, "agreement": "The 4 values agree on its sign. They span 5 kJ/mol, or 35% of ωB97M-V's.", "its_parts_kJ_per_mol": {"ωB97M-V electronic energy": 14.7, "spin–orbit shift": 0.0, "PBE0-D3(BJ) zero-point energy": 3.0, "heating to 298 K": -3.8}, "PBE0-D3(BJ)_entropy_at_298_K_J_per_mol_K": 23, "ωB97M-V_Gibbs_energy_at_1_bar_kJ_per_mol": {"298 K": 7, "500 K": 0, "700 K": -9}, "D3(BJ)_dispersion's_part_of_PBE0's_value_kJ_per_mol": 8.3}, "barrier": {"path": "One step, in the reactant's spin, in which one molecule of the co-reactant binds to the centre, and passes a hydrogen to the leaving ligand's donor atom. No other mechanism was searched, and one may be faster. Any complex of the two reactants isn't calculated here. Where a Lewis acid meets a base such as NH3 or H2O, the barrier from their complex can be higher by 100 kJ/mol or more.", "search": "It's the lowest found in 48 tries with the learned potential OrbMol-v2, refined in PBE0-D3(BJ). Only the potential's own saddle, which lies close by, was followed downhill to both sides.", "check_against_measurements": "This kind of step is unchecked, as the check had no such case. A check on 9 measured activation energies (of β-hydride elimination from alkyls of B, Al and Ga, and of the decay of SiH4, Si2H6 and GeH4) missed its marks, as only 5 gave a saddle in PBE0. With ωB97M-V added for such saddles, 9 of the same cases give one, and ωB97M-V is off by a mean of 10 kJ/mol (6.3%), and most on Si2H6, whose saddle lies under its products. Its changes between like molecules are 83% off, and too few are clear for a verdict.", "notes": ["The saddle lies below the separate reactants, which first bind to each other.", "In enthalpy the saddle lies below the separate products, so parting those takes more than this barrier."], "from_the_separate_reactants_to_the_saddle_without_tunnelling": {"enthalpy_at_298_K_kJ_per_mol": {"ωB97M-V": -16.2, "PBE0-D3(BJ)": -13.9, "r²SCAN-D4": -20.0, "ωB97M(2)": -11.7}, "agreement": "The 4 values agree on its sign. They span 8 kJ/mol, or 51% of ωB97M-V's.", "its_parts_kJ_per_mol": {"ωB97M-V electronic energy": -10.4, "spin–orbit shift": 0.2, "PBE0-D3(BJ) zero-point energy": 1.5, "heating to 298 K": -7.4}, "PBE0-D3(BJ)_entropy_at_298_K_J_per_mol_K": -207, "ωB97M-V_Gibbs_energy_at_1_bar_kJ_per_mol": {"298 K": 46, "500 K": 88, "700 K": 129}, "D3(BJ)_dispersion's_part_of_PBE0's_value_kJ_per_mol": -21.9}, "saddle_in_PBE0-D3(BJ)": {"imaginary_wavenumber_cm⁻¹": 711, "breaking": [{"bond": "O–H", "length_Å": 1.264, "order": 0.36}, {"bond": "Hf–O", "length_Å": 2.168, "order": 0.46}], "forming": [{"bond": "O–H", "length_Å": 1.149, "order": 0.46}, {"bond": "Hf–O", "length_Å": 2.22, "order": 0.42}], "moving_hydrogen's_intrinsic_charge_e": 0.38, "centre's_intrinsic_charge_e": 1.57, "atoms_Å": "Hf 0.000 0.000 0.000; C 1.426 -3.947 -0.745; C 1.862 -2.686 -0.013; C 3.087 -2.078 -0.687; C 2.176 -2.996 1.446; O 0.814 -1.756 -0.062; H 0.541 -4.375 -0.270; H 1.175 -3.712 -1.781; H 2.217 -4.699 -0.741; H 3.368 -1.151 -0.183; H 2.867 -1.850 -1.732; H 3.937 -2.763 -0.658; H 1.305 -3.432 1.939; H 2.449 -2.078 1.971; H 3.005 -3.703 1.529; C -1.105 -1.333 3.190; C -2.104 -1.605 2.073; C -3.515 -1.259 2.518; C -2.020 -3.047 1.607; O -1.785 -0.775 0.954; H -0.091 -1.566 2.859; H -1.142 -0.283 3.488; H -1.323 -1.945 4.067; H -3.819 -1.886 3.358; H -4.218 -1.414 1.698; H -3.573 -0.215 2.833; H -2.745 -3.230 0.813; H -2.226 -3.732 2.432; H -1.024 -3.254 1.215; C 3.499 1.675 1.698; C 2.031 2.037 1.519; C 1.885 3.252 0.613; C 1.371 2.296 2.867; O 1.386 0.945 0.917; H 3.592 0.782 2.318; H 4.049 2.488 2.175; H 3.956 1.469 0.728; H 0.828 3.484 0.471; H 2.330 3.047 -0.362; H 2.379 4.126 1.043; H 1.837 3.141 3.378; H 1.463 1.413 3.504; H 0.311 2.512 2.723; C 0.229 -0.817 -3.786; C 0.278 0.584 -3.192; C -0.697 1.505 -3.913; C 1.691 1.147 -3.263; O -0.109 0.515 -1.843; H 0.899 -1.480 -3.237; H 0.527 -0.809 -4.836; H -0.783 -1.220 -3.715; H -1.713 1.113 -3.832; H -0.444 1.594 -4.971; H -0.674 2.500 -3.466; H 2.383 0.500 -2.720; H 2.032 1.226 -4.297; H 1.722 2.140 -2.811; O -1.547 1.468 0.616; H -2.026 0.348 0.953; H -2.026 1.977 -0.037"}}, "rates": {"method": "Transition-state theory for this one path, with no tunnelling or recrossing, for a free precursor molecule in 100 Pa of the co-reactant. It's capped where the step or its reverse would outrun the collisions of hard spheres 5 Å across. Where the two bind by over about 90 kJ/mol, most of the precursor can be held as their complex, and reacts more slowly than this. It's the forward rate alone, in the high-pressure limit, so a small molecule at a reactor's pressure can be far slower, and a surface far faster. The rates aren't checked against measurements, and an error of 10 kJ/mol changes one 8-fold at 300 °C. The methods share their entropies, whose error can be tenfold too, and isn't in the spread.", "200 °C": {"log10_of_the_rate_per_s": {"ωB97M-V": 0.9, "PBE0-D3(BJ)": 0.7, "r²SCAN-D4": 1.3, "ωB97M(2)": 0.4}, "spread_across_methods_in_powers_of_ten": 0.9, "in_ωB97M-V": {"set_by": "the saddle", "ΔH_kJ_per_mol": -16, "log10_of_the_prefactor_of_exp(−ΔH/RT)_per_s": -0.9}}, "300 °C": {"log10_of_the_rate_per_s": {"ωB97M-V": 0.7, "PBE0-D3(BJ)": 0.5, "r²SCAN-D4": 1.0, "ωB97M(2)": 0.3}, "spread_across_methods_in_powers_of_ten": 0.8, "in_ωB97M-V": {"set_by": "the saddle", "ΔH_kJ_per_mol": -16, "log10_of_the_prefactor_of_exp(−ΔH/RT)_per_s": -0.7}}, "400 °C": {"log10_of_the_rate_per_s": {"ωB97M-V": 0.6, "PBE0-D3(BJ)": 0.4, "r²SCAN-D4": 0.9, "ωB97M(2)": 0.2}, "spread_across_methods_in_powers_of_ten": 0.6, "in_ωB97M-V": {"set_by": "the saddle", "ΔH_kJ_per_mol": -15, "log10_of_the_prefactor_of_exp(−ΔH/RT)_per_s": -0.6}}}, "species": [{"species": "Hf(OtBu)4", "name": "tetrakis(tert-butoxo)hafnium", "formula": "C16H36HfO4", "spin": "singlet", "starts_relaxed": {"by the learned potential": 48, "by DFT, until clearly higher": 2}, "in_PBE0-D3(BJ)": {"bonds_to_the_centre": [{"ligand": "OtBu", "count": 4, "distances_Å": {"Hf–O": 1.914}, "bond_order": 0.98, "relaxed_force_constant_N_per_m": 406, "ligand's_intrinsic_charge_e": -0.38}], "angles_degrees": {"O–Hf–O": [109, 110]}, "centre's_charge_e": {"intrinsic": 1.53, "Bader": 2.68}, "dipole_moment_D": 0.4, "highest_filled_level_eV": -7.34, "orbital_gap_eV": 6.98, "zero_point_energy_kJ_per_mol": 1314.9, "entropy_at_298_K_J_per_mol_K": 841, "strongest_harmonic_infrared_bands_[cm⁻¹,km/mol]": [[1078, 1218], [1232, 1232], [3045, 191], [3130, 214], [3134, 421]], "atoms_Å": "Hf 0.000 0.000 0.000; C 1.222 -3.843 0.544; C 1.893 -2.708 -0.216; C 2.101 -3.090 -1.675; C 3.221 -2.341 0.434; O 1.053 -1.589 -0.169; H 1.047 -3.549 1.581; H 0.259 -4.082 0.089; H 1.841 -4.742 0.538; H 2.556 -2.261 -2.220; H 1.142 -3.322 -2.143; H 2.751 -3.963 -1.765; H 3.061 -2.038 1.471; H 3.682 -1.507 -0.098; H 3.912 -3.185 0.422; C -3.857 -0.932 1.239; C -2.553 -0.692 1.987; C -2.130 -1.948 2.737; C -2.697 0.480 2.948; O -1.559 -0.377 1.051; H -4.135 -0.040 0.674; H -3.741 -1.760 0.537; H -4.668 -1.173 1.929; H -2.882 -2.241 3.472; H -1.186 -1.775 3.258; H -1.989 -2.774 2.037; H -1.748 0.670 3.454; H -3.459 0.279 3.703; H -2.979 1.382 2.402; C 3.173 1.694 1.872; C 1.826 2.311 1.518; C 2.011 3.485 0.566; C 1.094 2.753 2.777; O 1.050 1.339 0.875; H 3.031 0.835 2.531; H 3.816 2.416 2.378; H 3.679 1.351 0.968; H 1.041 3.902 0.291; H 2.513 3.155 -0.345; H 2.610 4.274 1.026; H 1.660 3.517 3.315; H 0.944 1.901 3.443; H 0.116 3.163 2.519; C -0.053 0.164 -4.022; C -0.754 1.090 -3.037; C -2.258 1.088 -3.280; C -0.198 2.504 -3.146; O -0.516 0.620 -1.740; H 1.021 0.152 -3.827; H -0.215 0.489 -5.052; H -0.432 -0.854 -3.916; H -2.654 0.077 -3.172; H -2.495 1.449 -4.282; H -2.756 1.731 -2.552; H 0.874 2.503 -2.943; H -0.361 2.916 -4.144; H -0.684 3.156 -2.418"}}, {"species": "H2O", "name": "water", "formula": "H2O", "smiles": "O", "spin": "singlet"}, {"species": "Hf(OH)(OtBu)3", "name": "tris(tert-butoxo)(hydroxo)hafnium", "formula": "C12H28HfO4", "spin": "singlet", "starts_relaxed": {"by the learned potential": 48, "by DFT, until clearly higher": 2}, "in_PBE0-D3(BJ)": {"bonds_to_the_centre": [{"ligand": "OH", "count": 1, "distances_Å": {"Hf–O": 1.943}, "bond_order": 0.94, "relaxed_force_constant_N_per_m": 274, "ligand's_intrinsic_charge_e": -0.43}, {"ligand": "OtBu", "count": 3, "distances_Å": {"Hf–O": 1.914}, "bond_order": 0.98, "relaxed_force_constant_N_per_m": 373, "ligand's_intrinsic_charge_e": -0.38}], "angles_degrees": {"O–Hf–O": [108, 109, 110, 111]}, "centre's_charge_e": {"intrinsic": 1.56, "Bader": 2.69}, "dipole_moment_D": 1.34, "highest_filled_level_eV": -7.42, "orbital_gap_eV": 7.07, "zero_point_energy_kJ_per_mol": 1018.3, "entropy_at_298_K_J_per_mol_K": 730, "strongest_harmonic_infrared_bands_[cm⁻¹,km/mol]": [[1073, 770], [1228, 676], [1269, 227], [3134, 326], [4025, 166]], "atoms_Å": "Hf 0.000 0.000 0.000; O -1.926 -0.114 0.226; H -2.789 0.109 -0.105; C 1.125 -0.644 3.971; C 1.700 -1.051 2.622; C 3.075 -0.428 2.418; C 1.781 -2.568 2.510; O 0.843 -0.579 1.618; H 1.049 0.443 4.034; H 0.126 -1.066 4.094; H 1.755 -0.997 4.789; H 3.778 -0.765 3.183; H 3.473 -0.705 1.439; H 3.005 0.660 2.467; H 2.438 -2.984 3.276; H 0.788 -3.006 2.628; H 2.168 -2.853 1.530; C 2.249 3.262 0.348; C 1.216 2.975 -0.733; C 1.896 2.781 -2.082; C 0.193 4.100 -0.807; O 0.542 1.790 -0.401; H 1.760 3.362 1.318; H 2.793 4.185 0.137; H 2.969 2.443 0.408; H 1.154 2.541 -2.846; H 2.612 1.959 -2.028; H 2.429 3.684 -2.387; H -0.311 4.212 0.154; H 0.670 5.048 -1.062; H -0.559 3.875 -1.565; C 1.080 -1.258 -3.754; C 1.298 -1.873 -2.379; C 0.777 -3.302 -2.341; C 2.774 -1.833 -2.007; O 0.580 -1.117 -1.440; H 0.017 -1.264 -4.003; H 1.619 -1.814 -4.524; H 1.430 -0.224 -3.763; H -0.289 -3.320 -2.575; H 1.302 -3.931 -3.063; H 0.916 -3.727 -1.345; H 3.136 -0.803 -2.011; H 2.921 -2.246 -1.007; H 3.375 -2.412 -2.710"}}, {"species": "tBuOH", "name": "tert-butanol", "formula": "C4H10O", "smiles": "CC(C)(C)O", "spin": "singlet"}], "run_times": ["search over shapes, conformers and spins, with the learned potential OrbMol-v2, 4 runs (3 to 57 atoms): 13 to 777 s each on 4 vCPUs (AMD EPYC).", "PBE0-D3(BJ) relaxations and vibrations, in the DFT code, 2 runs (45 to 57 atoms): 646 to 960 s each on 32 vCPUs (AMD EPYC).", "single points in four functionals, with PBE0's charges and bond orders, in the DFT code, 3 runs (45 to 60 atoms): 128 to 327 s each on 32 vCPUs (AMD EPYC).", "PBE0-D3(BJ) relaxations and vibrations, in the DFT code, 2 runs (3 to 15 atoms): 7 to 30 s each on 4 vCPUs (AMD EPYC).", "single points in four functionals, with PBE0's charges and bond orders, in the DFT code, 2 runs (3 to 15 atoms): 13 to 38 s each on 4 vCPUs (AMD EPYC).", "PBE0 single points without and with spin–orbit coupling, in the DFT code, 2 runs (45 to 57 atoms): 22 to 39 s each on 16 vCPUs (AMD EPYC).", "PBE0 single points without and with spin–orbit coupling, in the DFT code, 2 runs (3 to 15 atoms): 3 to 5 s each on 4 vCPUs (AMD EPYC).", "search for the saddle point, with the learned potential OrbMol-v2 (60 atoms): 4,400 s on 4 vCPUs (AMD EPYC).", "PBE0-D3(BJ) saddle search and vibrations, in the DFT code (60 atoms): 662 s on 32 vCPUs (AMD EPYC).", "PBE0 single points without and with spin–orbit coupling, in the DFT code (60 atoms): 24 s on 32 vCPUs (AMD EPYC)."]}